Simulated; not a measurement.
{"formula": "LiSr3FeO6", "space_group": "R-3c", "property": "orbital make-up of the electronic states", "method": {"name": "r²SCAN+U (U = 2.5 eV on Fe), with Löwdin's projections of the states", "program": "our DFT code", "known_error": "In our tests on eleven compounds of Cr to Ni, VASP's U, which acts on other orbitals than our DFT code's, gave the d states 1 to 9 points more of the valence edge, in one made the lowest empty state another band's, and moved the d states' centre up by up to 0.4 eV and the anion's p down by up to 0.6 in the five where those were compared, while another choice of orbitals often changes a share by 10 to 60% of itself."}, "notes": ["Our DFT code projects the states on free atoms' orbitals, made orthogonal by Löwdin's method, and our own script averages over energy, so counts and shares are approximate.", "A shell's centre is the mean energy of the middle 80% of its filled states, over all its element's atoms, and its marks are the means around their 10% and 90% points. Its count includes its share of the bonds, so a formally empty shell has one too.", "What a shell has below the lowest energy that is counted, as in the 2s bands of N, O and F, is left out, so its count can be short.", "Energies are from the valence-band top, and states are counted down to −12 eV. A shell may have gaps between its marks, so its centre is a mean and needn't be a level. Weight in a distant band can pull a mark far out, and the centre too.", "The U lowers the filled states of the shell that it acts on and raises the empty ones, so these figures depend on its size.", "The shares of the highest filled and the lowest empty state are means over any states that are degenerate with them. Those within 0.3 eV can differ, since a flatter band nearby can outweigh that state.", "The rest of the states lies in shells that aren't named, such as most elements' outer s, or in no orbital, as between the atoms. Most metals' empty p shells aren't projected on, so their neighbours' counts and shares take in part of that weight.", "The empty d shell of Sr is projected on for the shares, and not for the counts.", "The d shell of Sr is wide enough to take in part of the neighbours' states, so its weight in the filled states can be too high.", "The remaining notes are on the crystal's structure and ground state.", "In our tests on oxides, the gap in r²SCAN with a U missed measured ones by 0.5 eV on average, and was about as often too wide as too narrow.", "r²SCAN+U can choose the wrong magnetic order, or give one to a crystal that really has none."], "values": {"filled_shells": {"Fe 3d": {"electrons_per_atom": 5.6, "centre_eV": -5.27, "lower_mark_eV": -6.4, "upper_mark_eV": -2.5}, "O 2p": {"electrons_per_atom": 5.1, "centre_eV": -1.72, "lower_mark_eV": -3.7, "upper_mark_eV": -0.3}}, "shares_within_0.3_eV_of_the_valence_band_top_percent": {"O 2p": 95, "Sr 4d": 3, "the rest": 2}, "shares_within_0.3_eV_of_the_conduction_band_bottom_percent": {"O 2p": 59, "Fe 3d": 30, "Sr 4d": 5, "the rest": 6}, "shares_of_the_highest_filled_state_percent": {"O 2p": 97, "Sr 4d": 1, "the rest": 2}, "shares_of_the_lowest_empty_state_percent": {"O 2p": 55, "Fe 3d": 32, "Sr 4d": 7, "the rest": 6}}, "structure": {"cell": {"a": 9.501, "c": 10.916}, "sites": [["Li", "6a", 0, 0, 0.25], ["Sr", "18e", 0.3598, 0, 0.25], ["Fe", "6b", 0, 0, 0], ["O", "36f", 0.0194, 0.1684, 0.3974]], "relaxed_in": "r²SCAN+U (U = 2.5 eV on Fe)", "starting_structure": "a guess, made by putting other elements into another crystal's structure, and relaxing or resizing it with learned potentials"}, "ground_state": {"method": "r²SCAN+U", "program": "our DFT code", "energy_above_hull_meV_per_atom": 0, "magnetic_order": "antiferromagnetic"}, "run_times": {"this_property": ["Our DFT code, r²SCAN+U single point with density of states, 2 runs (22 atoms, 4×4×4 k-mesh, 9×9×9 k-mesh for the density of states, spin-polarised): 71 s to 1.7 min each on 16 vCPUs (Intel Xeon).", "Of these, the runs added for the analysis of the shells (methods run: r²SCAN+U) used 27 vCPU-minutes.", "Of these, the runs added for the analysis of the band edges (methods run: r²SCAN+U) used 19 vCPU-minutes.", "A calculation may also rest on runs that weren't added for it."]}}